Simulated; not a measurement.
{"formula": "Rh3InGe2", "space_group": "P6_3/mmc", "property": "relaxed structure and formation energy", "method": {"name": "r²SCAN", "program": "dft", "known_error": "On alloys and other crystals with few anions or none in our tests, it missed measured formation enthalpies by 0.05 eV per atom and volumes by 1.5% on average. Its competing phases and elements may have used any of our builds. Put on one zero, their energies agreed within 0.13 meV per atom in nine of ten, but about one magnetic run in fifty ended in another state."}, "notes": ["A learned potential took the relaxation's first steps, and DFT finished it. No distortion of lower symmetry was looked for, except any that an order of spins or orbitals brings, so the crystal may be unstable against one.", "The hull is built from a list of measured and predicted phases of these elements, in the same method. Most of those were relaxed by a learned potential and then loosely by DFT, which in a few left the potential's cell as it was.", "In our tests the cohesive energies of 22 transition metals missed by 0.4 eV per atom on average, and a compound carries its elements' errors in proportion.", "The states at the Fermi level are averaged over about 0.1 eV.", "A label such as Rh1 counts that element's sites, in the structure's order.", "The formation energy is relative to fcc Rh, tetragonal In and diamond Ge.", "Our list of phases has no other structure of this formula, so none was compared."], "values": {"formation_energy_eV_per_atom": -0.492, "energy_above_hull_meV_per_atom": 52, "cohesive_energy_eV_per_atom": 4.9, "band_gap_eV": 0.0, "states_at_fermi_level_per_eV_per_atom": 0.27, "unenhanced_sommerfeld_coefficient_mJ_per_K2_per_mol_of_atoms": 0.63, "density_g_per_cm3": 10.06, "volume_Å3_per_atom": 15.65, "magnetic_order": "none", "dimensions_of_bonding": 3, "is_polar": false, "nearest_neighbours_Å": {"Rh–Ge": 2.46, "Rh–In": 2.83}, "neighbours": {"Rh1": "6 Ge at 2.60 Å, 6 Rh at 2.90 Å and 2 In at 3.19 Å", "Rh2": "4 Ge (3 at 2.46 and 1 at 2.70 Å), 3 In at 2.83 Å and 4 Rh (3 at 2.90 and 1 at 3.08 Å)", "In": "8 Rh (6 at 2.83 and 2 at 3.19 Å) and 6 Ge at 3.21 Å", "Ge": "7 Rh (3 at 2.46, 3 at 2.60 and 1 at 2.70 Å), 3 Ge at 3.17 Å and 3 In at 3.21 Å"}, "lowest_mixture_of_other_formulas": [{"formula": "RhGe", "space_group": "Pnma", "share_of_atoms": 0.667, "formation_energy_eV_per_atom": -0.558, "structure_is_from": "the Materials Project"}, {"formula": "RhIn", "space_group": "Pm-3m", "share_of_atoms": 0.333, "formation_energy_eV_per_atom": -0.515, "structure_is_from": "the Materials Project"}], "energy_above_that_mixture_meV_per_atom": 52}, "structure": {"cell": {"a": 4.122, "c": 12.767}, "sites": [["Rh", "2a", 0, 0, 0], ["Rh", "4f", "1/3", "2/3", 0.1293], ["In", "2b", 0, 0, 0.25], ["Ge", "4f", "1/3", "2/3", 0.5818]], "relaxed_in": "r²SCAN", "before_relaxation": {"source": "a calculated one from the Alexandria database", "space_group": "P6_3/mmc", "cell": {"a": 4.169, "c": 12.843}, "sites": [["Rh", "2a", 0, 0, 0], ["Rh", "4f", "1/3", "2/3", 0.1296], ["In", "2b", 0, 0, 0.25], ["Ge", "4f", "1/3", "2/3", 0.5824]]}}, "notes_on_the_results": {"notes": ["No lower state came from starting with parallel spins."]}, "run_times": {"relaxation_and_ground_state": ["The learned potential PET-MAD, first guess at the structure, which DFT may not use (12 atoms): 13 s on 4 vCPUs (AMD EPYC).", "r²SCAN single point, 5 runs (12 atoms): from 15 s (243 k-points, light settings) to 31 s (576 k-points) on 4 vCPUs (Intel Xeon), summing to 1.9 min.", "r²SCAN relaxation (12 atoms, 243 k-points, 7 steps): 10 s on 16 vCPUs (Intel Xeon).", "r²SCAN single point with band energies (12 atoms, 300 k-points, bands at 128 k-points): 27 s on 16 vCPUs (Intel Xeon).", "Together these used 18 vCPU-minutes."]}}